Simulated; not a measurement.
{"formula": "Ti6Ni16Si7", "space_group": "Fm-3m", "property": "dilute substitutional solute", "of": {"solute": "Ga"}, "method": {"name": "r²SCAN supercell, relaxed in a fixed cell and corrected for its strain", "program": "dft", "known_error": "In pure non-magnetic metals, plain r²SCAN missed 22 measured heats of solution by 0.13 eV on average and up to 0.5, 32 changes of volume by 0.6 Å³ and up to 3.8, with transition metals' the worst, and 18 bindings with a vacancy by 0.07 eV and up to 0.2, and all three heats at saturation were 0.3 to 0.7 eV too high; no compound was checked."}, "notes": ["One atom of Ga took the place of one of Si or Ti or Ni in a supercell of 116 atoms that repeats every 11.1 Å, and the atoms were relaxed in the fixed cell. Each of five unlike sites was calculated.", "An element's sites are numbered in the order in which the structure lists them."], "structure": {"cell": {"a": 11.086}, "sites": [["Ti", "24e", 0.2978, 0, 0], ["Ni", "32f", 0.1178, 0.1178, 0.1178], ["Ni", "32f", 0.3339, 0.3339, 0.3339], ["Si", "4a", 0, 0, 0], ["Si", "24d", 0, 0.25, 0.25]], "relaxed_in": "r²SCAN", "starting_structure": "a calculated one from the Materials Project"}, "values": {"replaces": "Si", "site": ["Si", "24d", 0, 0.25, 0.25], "heat_of_solution_from_its_element_eV": -0.34, "chemical_potential_of_the_replaced_atom_for_that_heat_from_its_element_eV": -1.51, "heat_of_solution_at_saturation_eV": 0.3, "change_of_volume_Å3_per_solute_atom": 3.0}, "ground_state": {"method": "r²SCAN", "program": "dft", "energy_above_hull_meV_per_atom": 0, "magnetic_order": "none"}, "notes_on_the_results": {"notes": ["Its heat of solution on Si2 is −0.34 eV, counted from α-Ga (space group Cmce), so dissolving it gives off heat. That is for the growth of the host that favours the solute most, with a chemical potential, counted from the element at 0 K, of −1.51 eV for Si, in equilibrium with solid TiNi₃ from the Materials Project and solid TiNiSi from the Materials Project. The heat would be −0.20 eV on Si1, −0.20 eV on Ti, 0.34 eV on Ni2 and 0.43 eV on Ni1, in the growth that favours each. So those differences needn't be site preferences. The Ga prefers the site of Si2 to that of Ni2 by 0.75 eV where the host is grown poorest in Si, the site of Ti to that of Si2 by 0.11 eV where it is poorest in Ti, and the site of Ti to that of Ni2 by 0.35 eV where it is poorest in Ni. At saturation the heat on Si2 is 0.30 eV, with chemical potentials, counted from the elements at 0 K, of −0.59 eV for Ga and −1.46 eV for Si, in equilibrium with solid TiNi₃ from the Materials Project, solid Ni₁₃Ga₉ from the Materials Project and solid Ni₂TiGa from the Materials Project. The higher the heat at saturation, the less dissolves.", "With the Ga on Si2, relaxing moves the nearest atoms: 8 Ni by 0.04 Å outwards. The Ga stays on the site, and as nearest neighbours has 8 Ni at 2.31 to 2.49 Å. By the cell's stress and the host's bulk modulus, each atom of Ga would swell the crystal by 3.0 Å³, or 25% of a mean atom's volume. This state has no moments, and no run started with one on the solute.", "On Si1 the Ga would change the volume by +3.1 Å³, and has 8 Ni at 2.31 Å. On Ti it would change the volume by +0.9 Å³, ends 0.82 Å off the site, and has 4 Ni at 2.58 Å and 4 Ti at 2.74 Å. On Ni2 it would change the volume by +4.9 Å³, and has 3 Si at 2.40 Å, 6 Ni at 2.47 to 2.52 Å and 3 Ti at 2.77 Å. On Ni1 it would change the volume by +4.3 Å³, and has 4 Si at 2.42 to 2.55 Å, 6 Ni at 2.48 to 2.57 Å and 3 Ti at 2.80 Å.", "No site between the atoms was calculated. Each cell was relaxed again after the Ga had been pushed 0.3 Å off its place, so that no symmetry could hold it. That gained no more than 0.02 eV. A lower form may still have been missed. Zero-point motion and the entropy of vibrations are left out."]}, "run_times": {"this_property": ["Choice of a supercell, 2 runs: 1 to 2 s each on 16 vCPUs (AMD EPYC).", "r²SCAN single point (29 atoms, 432 k-points): 45 s on 4 vCPUs (Intel Xeon Platinum 8375C).", "r²SCAN single point, 12 runs: from 12 s (29 atoms, 432 k-points) to 5.5 min (116 atoms, 108 k-points) on 16 vCPUs, summing to 32 min.", "r²SCAN relaxation in a fixed cell, 15 runs (116 atoms, 3×3×3 k-mesh): from 42 s (4 steps) to 9.9 min (5 steps) on 16 vCPUs (Intel Xeon), summing to 64 min.", "Together these used 26 vCPU-hours.", "Its runs, timed or not, include those on the perfect crystal, but not any shared ones behind its elements' energies and its competing phases."]}}